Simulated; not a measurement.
{"formula": "Ni2PdCu", "space_group": "P4/mmm", "property": "magnetic moments under pressure", "method": {"name": "r²SCAN, from cells of slightly less and more volume with the shape and atoms relaxed, at 0 K", "program": "dft", "known_error": "In our tests of r²SCAN on three strongly magnetic metals, the net moment's fall with pressure was within 12% of the measured one in two of them, but three times too small in YFe₂, and in 29 crystals whose d ln m/d ln V was 1 or more, another meta-GGA found no magnetic order in half, and typically differed by a factor of two in the rest."}, "notes": ["The remaining notes are on the crystal's structure and ground state.", "r²SCAN can give a metal moments that are too large, or that the real one lacks, and can choose the wrong order."], "values": {"log_moment_slope_with_log_volume": 0.94, "hydrostatic_bulk_modulus_GPa": 191}, "structure": {"cell": {"a": 3.608, "c": 3.668}, "sites": [["Ni", "2e", 0, 0.5, 0.5], ["Pd", "1a", 0, 0, 0], ["Cu", "1c", 0.5, 0.5, 0]], "relaxed_in": "r²SCAN", "starting_structure": "a calculated one from the Alexandria database"}, "ground_state": {"method": "r²SCAN", "program": "dft", "energy_above_hull_meV_per_atom": 96, "magnetic_order": "ferromagnetic"}, "notes_on_the_results": {"notes": ["With 2% less and more volume (steps of 0.02 in ln V), and the shape and atoms relaxed, in the same magnetic order, the pressure changes by +4.01 and −3.62 GPa, which is a bulk modulus of 191 GPa. Each 1% of volume changes a by 0.32% and c by 0.36%.", "The integral of the spin density's size, which is 0.48 μB per atom, changes by −1.91% when squeezed and by +1.85% when stretched, so d ln m/d ln V is 0.94. The net moment changes by −0.026 and +0.025 μB per formula unit."]}, "run_times": {"this_property": ["r²SCAN relaxation in a fixed cell, 7 runs (4 atoms, 4,212 k-points, spin-polarised, 1 step): 13 to 18 s each on 16 vCPUs (Intel Xeon), summing to 1.9 min."]}}